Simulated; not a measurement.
{"formula": "Rb2AgAsS4", "space_group": "P-1", "property": "phonon spectrum", "method": {"name": "harmonic phonons by finite displacements in r²SCAN+rVV10", "program": "The DFT code for the forces and phonopy 4.13 for the interpolation, with our own scripts for the force constants and sums", "known_error": "In our tests of r²SCAN on insulators without moments, the highest optical frequency at Γ, without any longitudinal shift, was typically 1.3% from the measured one (91 crystals) and the entropy at 298 K 1.2% (62), with nine in ten within about 6 and 4%, but one soft polar mode was 30% too low."}, "notes": ["The force constants are from frozen waves at 8 distinct wavevectors, on a superlattice that is at least 13 Å across.", "The LO–TO splitting is from Born charges and ε∞ found by perturbation theory with r²SCAN.", "The optical frequencies at Γ are without the shift of the longitudinal modes.", "The sums over the modes are given whether or not the crystal survives to each temperature, and leave out anharmonicity and thermal expansion.", "An instability between the calculated wavevectors could be missed, as could a weak one to a uniform strain.", "The Debye temperature is that of a Debye spectrum with the same mean frequency, and can lie far from the usual one, which rests on the sound waves.", "The dispersion's lines are in the reciprocal axes of the conventional cell, and run from Γ up to the wave that doubles the primitive cell. A point with * is interpolated, which is least sure for the lowest branches, and can make a real mode imaginary. At ζ = 0 the longitudinal modes have their shift for that direction.", "Wavevectors q are in the reciprocal axes of the conventional cell.", "The remaining notes are on the crystal's structure and ground state.", "r²SCAN+rVV10 puts Cu's and Ag's filled d levels too high, so such a compound's gap is typically 0.6 to 1.1 eV too narrow, and can close."], "structure": {"cell": {"a": 6.708, "b": 6.953, "c": 10.945, "alpha": 94.98, "beta": 108.74, "gamma": 111.09}, "sites": [["Rb", "2i", 0.0578, 0.0174, 0.306], ["Rb", "2i", 0.3472, 0.7324, 0.1023], ["Ag", "2i", 0.3017, 0.5985, 0.4159], ["As", "2i", 0.3629, 0.6442, 0.7357], ["S", "2i", 0.055, 0.5637, 0.785], ["S", "2i", 0.3295, 0.224, 0.086], ["S", "2i", 0.3311, 0.3549, 0.6188], ["S", "2i", 0.3759, 0.877, 0.614]], "relaxed_in": "r²SCAN+rVV10", "starting_structure": "a calculated one from the Open Quantum Materials Database"}, "values": {"has_imaginary_modes": false, "highest_frequency_cm-1": 434, "optical_frequencies_at_gamma_cm-1": [30, 37, 40, 43, 51, 51, 52, 58, 62, 64, 67, 67, 78, 87, 89, 91, 93, 99, 100, 107, 107, 112, 116, 128, 130, 148, 150, 187, 190, 196, 202, 232, 236, 243, 246, 262, 269, 372, 373, 386, 388, 397, 399, 412, 427], "highest_longitudinal_frequency_at_gamma_cm-1": 434, "frequencies_at_zone_boundary_cm-1": {"q = (0, 0, 1/2)": [18, 22, 24, 26, 34, 43, 45, 50, 53, 56, 57, 63, 66, 69, 73, 74, 74, 84, 92, 94, 102, 103, 105, 110, 114, 121, 127, 131, 146, 151, 185, 192, 198, 203, 233, 237, 245, 247, 266, 272, 371, 374, 386, 388, 398, 400, 428, 432], "q = (1/2, 1/2, 1/2)": [20, 34, 35, 39, 40, 42, 51, 52, 58, 61, 65, 68, 71, 72, 74, 74, 86, 88, 90, 90, 99, 105, 106, 109, 118, 122, 135, 147, 150, 152, 189, 190, 199, 200, 231, 233, 237, 246, 263, 266, 369, 370, 393, 399, 407, 410, 413, 422], "q = (1/2, 1/2, 0)": [27, 31, 34, 36, 45, 48, 52, 53, 56, 57, 59, 67, 71, 73, 75, 76, 81, 87, 88, 95, 102, 104, 106, 114, 120, 123, 128, 148, 151, 152, 189, 192, 199, 201, 230, 232, 238, 245, 262, 266, 369, 370, 394, 399, 406, 410, 416, 420], "q = (1/2, 0, 1/2)": [27, 31, 33, 37, 39, 41, 45, 45, 46, 52, 58, 60, 65, 70, 75, 80, 86, 89, 93, 94, 96, 104, 105, 110, 113, 115, 132, 141, 148, 152, 189, 191, 195, 197, 232, 236, 238, 249, 263, 268, 372, 372, 391, 393, 397, 416, 418, 423], "q = (1/2, 0, 0)": [28, 32, 32, 37, 38, 41, 42, 48, 51, 55, 62, 62, 65, 67, 77, 81, 82, 87, 89, 93, 99, 104, 108, 108, 114, 117, 127, 141, 146, 154, 189, 191, 196, 196, 233, 236, 238, 249, 264, 268, 372, 372, 391, 393, 399, 410, 420, 425], "q = (0, 1/2, 0)": [28, 34, 35, 36, 38, 43, 48, 51, 59, 59, 62, 62, 67, 72, 75, 77, 83, 85, 92, 92, 102, 102, 108, 110, 111, 116, 135, 139, 149, 152, 186, 191, 201, 203, 231, 233, 243, 246, 263, 267, 369, 371, 388, 388, 403, 414, 417, 422], "q = (0, 1/2, 1/2)": [32, 34, 34, 38, 40, 42, 51, 54, 56, 58, 61, 64, 66, 68, 73, 75, 82, 86, 87, 92, 99, 107, 107, 111, 117, 120, 134, 139, 147, 151, 184, 193, 202, 203, 231, 232, 242, 246, 262, 268, 369, 371, 387, 390, 401, 411, 420, 421]}, "dispersion_cm-1": {"(ζ, 0, 0)": {"ζ = 0": [0, 0, 0, 30, 37, 40, 43, 51, 51, 52, 59, 62, 64, 67, 67, 78, 87, 89, 91, 93, 100, 106, 107, 109, 115, 116, 128, 130, 148, 150, 187, 190, 197, 202, 234, 236, 246, 246, 263, 269, 372, 373, 386, 391, 397, 401, 427, 429], "ζ = 1/4*": [15, 23, 33, 37, 41, 44, 48, 49, 50, 54, 57, 61, 63, 68, 70, 73, 84, 86, 90, 93, 101, 106, 109, 110, 114, 115, 127, 137, 146, 152, 187, 191, 196, 200, 233, 236, 242, 248, 263, 269, 371, 374, 390, 392, 397, 405, 424, 427], "ζ = 1/2": [28, 32, 32, 37, 38, 41, 42, 48, 51, 55, 62, 62, 65, 67, 77, 81, 82, 87, 89, 93, 99, 104, 108, 108, 114, 117, 127, 141, 146, 154, 189, 191, 196, 196, 233, 236, 238, 249, 264, 268, 372, 372, 391, 393, 399, 410, 420, 425]}, "(0, ζ, 0)": {"ζ = 0": [0, 0, 0, 30, 37, 42, 43, 51, 51, 52, 58, 62, 64, 67, 68, 78, 87, 90, 91, 97, 100, 106, 107, 110, 112, 116, 128, 130, 148, 150, 187, 190, 198, 202, 236, 236, 243, 246, 263, 269, 372, 373, 386, 390, 397, 406, 422, 427], "ζ = 1/4*": [19, 22, 30, 35, 39, 44, 45, 53, 54, 57, 59, 63, 66, 67, 69, 76, 82, 88, 91, 100, 101, 106, 107, 110, 111, 116, 131, 136, 147, 151, 187, 191, 199, 202, 234, 235, 243, 246, 263, 268, 370, 372, 388, 389, 400, 408, 421, 423], "ζ = 1/2": [28, 34, 35, 36, 38, 43, 48, 51, 59, 59, 62, 62, 67, 72, 75, 77, 83, 85, 92, 92, 102, 102, 108, 110, 111, 116, 135, 139, 149, 152, 186, 191, 201, 203, 231, 233, 243, 246, 263, 267, 369, 371, 388, 388, 403, 414, 417, 422]}, "(0, 0, ζ)": {"ζ = 0": [0, 0, 0, 30, 37, 40, 43, 51, 52, 53, 59, 62, 65, 67, 68, 78, 87, 90, 91, 93, 100, 100, 107, 109, 116, 120, 128, 130, 148, 150, 187, 190, 198, 202, 234, 236, 245, 246, 268, 269, 371, 373, 386, 388, 397, 401, 427, 433], "ζ = 1/4*": [11, 13, 24, 28, 34, 40, 43, 52, 52, 54, 56, 63, 66, 68, 69, 77, 81, 86, 91, 94, 101, 103, 105, 110, 115, 120, 128, 131, 147, 151, 186, 191, 198, 202, 234, 237, 245, 247, 267, 271, 371, 374, 386, 388, 397, 401, 427, 433], "ζ = 1/2": [18, 22, 24, 26, 34, 43, 45, 50, 53, 56, 57, 63, 66, 69, 73, 74, 74, 84, 92, 94, 102, 103, 105, 110, 114, 121, 127, 131, 146, 151, 185, 192, 198, 203, 233, 237, 245, 247, 266, 272, 371, 374, 386, 388, 398, 400, 428, 432]}}, "density_of_states": {"bin_width_cm-1": 25, "percent_of_modes": [1, 14, 17, 11, 12, 6, 2, 7, 2, 8, 4, 0, 0, 0, 4, 5, 7, 1]}, "mean_frequency_cm-1": 163, "mean_frequency_by_element_cm-1": {"Rb": 70, "Ag": 71, "As": 222, "S": 218}, "debye_temperature_of_the_mean_frequency_K": 313, "widest_gap_cm-1": 97, "branch_groups": [{"branches": 30, "range_cm-1": [0, 154], "kinetic_energy_percent": {"Rb": 40, "S": 32, "Ag": 19}}, {"branches": 4, "range_cm-1": [184, 205], "kinetic_energy_percent": {"S": 83, "As": 15}}, {"branches": 4, "range_cm-1": [230, 251], "kinetic_energy_percent": {"S": 88}}, {"branches": 2, "range_cm-1": [262, 272], "kinetic_energy_percent": {"S": 89}}, {"branches": 2, "range_cm-1": [369, 374], "kinetic_energy_percent": {"S": 99}}, {"branches": 6, "range_cm-1": [386, 434], "kinetic_energy_percent": {"S": 65, "As": 35}}], "zero_point_energy_meV_per_atom": 30.4, "vibrational_free_energy_meV_per_atom": {"50 K": 29, "100 K": 22, "200 K": -3, "298 K": -39, "600 K": -191, "1000 K": -452}, "vibrational_entropy_J_per_K_mol_atoms": {"50 K": 7.8, "100 K": 17.2, "200 K": 30.5, "298 K": 39.4, "600 K": 56.1, "1000 K": 68.7}, "isochoric_heat_capacity_J_per_K_mol_atoms": {"50 K": 10.6, "100 K": 16.5, "200 K": 21.5, "298 K": 23.2, "600 K": 24.5, "1000 K": 24.8}, "isochoric_specific_heat_at_298_K_J_per_g_K": 0.384, "mean_on_site_force_constant_N_per_m": {"Rb": 29, "Ag": 51, "As": 313, "S": 116}, "rms_displacement_along_one_axis_at_298_K_Å": {"Rb": 0.176, "Ag": 0.185, "As": 0.124, "S": 0.15}, "rms_displacement_along_one_axis_at_0_K_Å": {"Rb": 0.058, "Ag": 0.056, "As": 0.044, "S": 0.061}, "rms_displacement_by_axis_at_298_K_Å": {"Rb": {"a": 0.171, "b": 0.172, "c": 0.182}, "Ag": {"a": 0.18, "b": 0.225, "c": 0.157}, "As": {"a": 0.118, "b": 0.126, "c": 0.125}, "S": {"a": 0.145, "b": 0.16, "c": 0.147}}}, "ground_state": {"method": "r²SCAN+rVV10", "program": "dft", "energy_above_hull_meV_per_atom": 0, "magnetic_order": "none"}, "notes_on_the_results": {"notes": ["The zone's boundary is listed only where a wave doubles the cell. The softest mode there has 32% of its kinetic energy on Rb, 30% on Ag, 24% on S and 14% on As, and moves the atoms mostly along b. Ag moves furthest."]}, "run_times": {"this_property": ["r²SCAN+rVV10 single point, 217 runs: from 9 s (16 atoms, 96 k-points) to 89 s (32 atoms, 48 k-points) on 16 vCPUs, summing to 2.1 h.", "r²SCAN DFPT permittivity and Born charges with their ground state (16 atoms, 40 k-points, further k-points of its own for the field's response): 42 s on 16 vCPUs (AMD EPYC).", "phonopy, phonon spectrum and thermal properties from given force constants (16 atoms): 5 s on 4 vCPUs (AMD EPYC).", "phonopy, phonon density of states from given force constants (16 atoms): 3 s on 4 vCPUs (AMD EPYC).", "phonopy, phonon dispersion from given force constants (16 atoms): 1 s on 4 vCPUs (Intel Xeon).", "Together these used 34 vCPU-hours."]}}